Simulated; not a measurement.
{"formula": "Mg2Ni6C", "space_group": "Fm-3m", "property": "plasma frequency and Fermi velocity", "method": {"name": "r²SCAN", "program": "The DFT code and BoltzTraP2 26.3.1", "known_error": "In our tests on 28 metals, its plasma frequencies missed the measured ones by 13% in the median and were mostly too high, most of all in the magnets Fe and FeSn, at 1.7 and 2.6 times the measured."}, "notes": ["BoltzTraP2 interpolated the bands from 455 irreducible k-points. The sums over the Fermi surface are at 300 K, without spin–orbit coupling. The plasma frequency is Drude's, unscreened. All electrons are taken to have one mean free path λ, which isn't calculated. Correlations that make electrons heavier are left out."], "structure": {"cell": {"a": 7.336}, "sites": [["Mg", "8c", 0.25, 0.25, 0.25], ["Ni", "24e", 0.2564, 0, 0], ["C", "4a", 0, 0, 0]], "relaxed_in": "r²SCAN", "starting_structure": "a calculated one from the Alexandria database"}, "values": {"plasma_frequency_eV": 2.01, "rms_fermi_velocity_1e5_m_per_s": 4.29, "resistivity_times_mean_free_path_1e-16_ohm_m2": 53.7}, "ground_state": {"method": "r²SCAN", "program": "dft", "energy_above_hull_meV_per_atom": 0, "magnetic_order": "none"}, "notes_on_the_results": {"notes": ["On their own k-mesh, these sums have 0.092 states per eV and atom at the Fermi level."]}, "run_times": {"this_property": ["r²SCAN single point with band energies, 3 runs (9 atoms, 432 k-points): from 7 s (bands at 35 k-points) to 13 s (bands at 195 k-points) on 4 vCPUs (AMD EPYC), summing to 30 s.", "r²SCAN single point with band energies, 4 runs (9 atoms, 432 k-points): from 8 s (bands at 320 k-points) to 13 s (bands at 455 k-points) on 16 vCPUs, summing to 41 s.", "BoltzTraP2, band interpolation and Boltzmann transport, 4 runs (9 atoms, 10 bands): from 8 s (35 irreducible k-points) to 12 s (455 irreducible k-points) on 4 vCPUs (AMD EPYC), summing to 37 s.", "Together these used 15 vCPU-minutes."]}}